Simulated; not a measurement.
{"formula": "Ga2Te2IBr", "space_group": "Cm", "property": "refractive index and optical absorption", "method": {"name": "r²SCAN+rVV10 by independent particles, moved to HSE06's gap, without excitons, local fields, phonons or spin–orbit coupling", "program": "dft", "known_error": "In our tests on 54 crystals with direct gaps over 1.2 eV, it missed the refractive index measured below the gap by 3% on average, while Abbe numbers were about a quarter too high, and absorption near the edge was often only half the measured."}, "notes": ["Local fields would lower the index and the absorption most for light polarised perpendicular to its chains. If p, d or f levels of Te and I form a band edge, spin–orbit coupling mixes them, which can brighten a weak or forbidden transition, though not one that parity forbids, and can shrink the spread between polarisations.", "The onsets share the error of HSE06's gap. In our tests on 150 semiconductors to which it gave 1 to 4 eV, HSE06 missed the measured gap by 0.3 eV on average, and was up to about 1 eV too narrow in ionic ones.", "Coordinates of k are in the reciprocal axes of the conventional cell.", "The remaining notes are on the crystal's structure and ground state.", "The gap in r²SCAN+rVV10 is typically 20 to 30% too narrow, by our tests.", "With spin–orbit coupling a gap in r²SCAN+rVV10 is usually too narrow, so it needn't be nearer the real one than the gap without."], "caution": "Some of these results are doubtful; see the notes after them.", "values": {"refractive_index_at_long_wavelengths": 2.39, "electronic_permittivity": 5.73, "refractive_index_at_589_nm": 2.62, "refractive_index_at_589_nm_by_polarisation": {"at 7° from c": 2.49, "nearly perpendicular to the bc plane": 2.61, "along b": 2.77}, "birefringence_at_long_wavelengths": 0.146, "birefringence_at_589_nm": 0.287, "abbe_number": null, "onset_of_direct_absorption_at_1_per_μm_eV": 2.13, "onset_above_band_gap_eV": 0.43, "onset_of_direct_absorption_at_10_per_μm_eV": 3.16, "direct_absorption_at_589_nm_per_μm": 0.79, "efficiency_of_an_ideal_solar_cell_0.5_μm_thick_by_direct_absorption_percent": 14.2}, "structure": {"cell": {"a": 15.564, "b": 4.091, "c": 6.696, "beta": 95.21}, "sites": [["Ga", "2a", 0, 0, 0], ["Ga", "2a", 0.3353, 0, 0.0834], ["Te", "2a", 0.499, 0, 0.2522], ["Te", "2a", 0.8365, 0, 0.8306], ["I", "2a", 0.2252, 0, 0.3345], ["Br", "2a", 0.1019, 0, 0.7696]], "relaxed_in": "r²SCAN+rVV10", "starting_structure": "a calculated one from the Open Quantum Materials Database"}, "ground_state": {"method": "r²SCAN+rVV10", "program": "dft", "energy_above_hull_meV_per_atom": 46, "magnetic_order": "none"}, "notes_on_the_results": {"notes": ["Every transition is moved up by 0.52 eV, which makes the least direct gap 1.90 eV, as in HSE06. The band gap in HSE06 is 1.71 eV, and without phonons nothing is absorbed between the two.", "The transition across r²SCAN+rVV10's least direct gap, at a point near k = (0.36, 0, −0.37), is weak: its Kane energy 2|p|²/m is 0.03 eV, as a mean over polarisations. The first transition at that point whose mean Kane energy is 1 eV or more lies 1.17 eV higher.", "Some polarisation reaches 1 per μm at 2.03 eV, and at 3.00 eV all of them do, a spread of 0.97 eV. The first polarisation lies along b and the last at 40° from c, 90° apart. In between, the strongest absorption falls back to 1.6 per μm, at 2.36 eV.", "Up to 9 eV, the mean ε₂, smoothed by 0.1 eV, has peaks of 7.1 at 4.4 eV and 10 at 6.0 eV.", "Light of 589 nm lies above the direct gap, so the index there is the real part of a complex one, which we haven't tested and which can change fast with the wavelength. The mean index rises by 0.1649 from 656 to 486 nm, for an Abbe number of 9.9, which doesn't count, since the crystal absorbs at or near those wavelengths.", "Sunlight (AM1.5G) offers 22.3 mA/cm² above the band gap of 1.71 eV, of which a film 500 nm thick on a mirror, with no reflection at its front, absorbs 11.1 by direct transitions. With only the radiative loss of a perfect absorber with that gap, a film's efficiency would be 14.2%.", "Spin–orbit coupling, which is left out, narrows the least direct gap by 0.17 eV, and may move the onsets by as much. The absorption at 589 nm could then be much stronger. A solar cell's efficiency could be far from this one.", "The remaining notes are on the crystal's structure and ground state.", "The crystal's relaxation moved far from the starting structure."]}, "run_times": {"this_property": ["HSE06 single point with band energies (6 atoms, 80 k-points, bands at 4 k-points): 26 s on 16 vCPUs (Intel Xeon).", "r²SCAN+rVV10 single point with independent-particle optics (6 atoms, 120 k-points, 60-point k-mesh for the optics, 78 bands, k·p interpolation between the k-points): 58 s on 4 vCPUs (Intel Xeon).", "r²SCAN+rVV10 single point with independent-particle optics (6 atoms, 120 k-points, 1 k-point for the optics, 11 empty bands): 80 s on 4 vCPUs (Intel Xeon).", "Together these used 16 vCPU-minutes."]}}